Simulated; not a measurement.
{"formula": "TlAcSn2Cl8", "space_group": "P-1", "property": "Mössbauer parameters", "of": {"nucleus": "119Sn"}, "method": {"name": "r²SCAN+rVV10", "program": "dft", "known_error": "In our tests its isomer shifts missed 27 measured ones by 0.12 mm/s on average, and its splittings were typically a quarter off, and too large for tin(II)."}, "notes": ["The parameters are for atoms at rest. Velocities are for the γ ray of 23.87 keV. The splitting has the sign of eQVzz, for the excited level's tabulated quadrupole moment Q of −132 mb (Stone, IAEA, INDC(NDS)-0833, 2021).", "The isomer shift is against CaSnO₃ or SnO₂, from the density at the nucleus by a straight line that is fitted to the measured shifts of 27 sites. How well it ranks similar crystals hasn't been tested.", "Spin–orbit coupling is left out, which can move the gradients at and beside Tl and Sn. In our tests it moved some heavy elements' by next to nothing, and Bi's in Bi₂Se₃ by over half.", "The remaining notes are on the crystal's structure and ground state.", "Without spin–orbit coupling, the gap in r²SCAN+rVV10 of a halide of Tl or Pb is typically about 10% too narrow.", "With spin–orbit coupling a gap in r²SCAN+rVV10 is usually too narrow, so it needn't be nearer the real one than the gap without."], "caution": "The crystal's structure or ground state is in some doubt; see the notes after the results.", "values": {"sites": {"Sn": {"isomer_shift_mm_per_s": 3.65, "quadrupole_splitting_mm_per_s": 1.34, "Vzz_1e21_V_per_m2": -16.1, "asymmetry": 0.07, "Vzz_axis": "at 36° to its shortest bond (to Cl)"}}}, "structure": {"cell": {"a": 6.044, "b": 7.24, "c": 9.428, "alpha": 60.4, "beta": 66.94, "gamma": 84.47}, "sites": [["Tl", "1a", 0, 0, 0], ["Ac", "1b", 0, 0, 0.5], ["Sn", "2i", 0.5522, 0.5589, 0.2194], ["Cl", "2i", 0.3222, 0.9319, 0.2144], ["Cl", "2i", 0.3005, 0.826, 0.7133], ["Cl", "2i", 0.2462, 0.3523, 0.5398], ["Cl", "2i", 0.2072, 0.4546, 0.1681]], "relaxed_in": "r²SCAN+rVV10", "starting_structure": "a calculated one from the Alexandria database"}, "ground_state": {"method": "r²SCAN+rVV10", "program": "dft", "energy_above_hull_meV_per_atom": 68, "magnetic_order": "none"}, "notes_on_the_results": {"notes": ["By Löwdin's projections, Sn's valence shell holds 1.80 s and 1.46 p electrons, of which the p orbital along the axis of Vzz holds 0.59 electrons, and the two across it 0.43 each on average. These counts move charge from anions to cations, so they compare only between sites with like neighbours, and to about 0.03 electron. In our tests an imbalance of under 0.2 electron followed the gradient poorly. In a few test crystals an s electron was worth about +3.6 mm/s of shift, and a p electron −0.4.", "The remaining notes are on the crystal's structure and ground state.", "The crystal's relaxation moved far from the starting structure."]}, "run_times": {"this_property": ["r²SCAN+rVV10 single point with electric field gradients (12 atoms, 120 k-points): 11 s on 16 vCPUs (AMD EPYC).", "r²SCAN+rVV10 single point (12 atoms, 120 k-points): 13 s on 16 vCPUs (AMD EPYC).", "Together these used 6.4 vCPU-minutes."]}}